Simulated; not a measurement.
{"material": "amorphous SiO₂/largely crystalline HfO₂ with an oxide layer of 75% Ti and 25% Tb", "family": "dipole layers between amorphous silica and largely crystalline hafnia", "design": {"dopant": "Tb", "codopant": "Ti", "share": 75}, "added_cations_1e14_per_cm2": {"Tb": 1.81, "Ti": 5.44}, "method": "Learned potentials made this structure. NEP89 quenched the two films, and PET-MAD relaxed them, and then, with every mass set to 25 u, melted the middle of the stack at 5000 K, held it at 3200 K for 4.5 ps, cooled it to 1400 K in 9 ps and then to 100 K, and relaxed it. r²SCAN in our DFT code at 500 eV (PAW, Γ point, dipole correction) then relaxed it for up to 12 steps, towards 0.12 eV/Å. Atoms tagged 0 stayed where the potentials put them, and those tagged 2 moved as one body. The undoped stacks' and crystalline oxides' values were calculated beforehand in our DFT code, with the same PAW files. A threshold shift is the vacuum step of a blank, which is the same stack with a layer of HfO₂, less this stack's. The learned potential is poor for open 4f shells, so it melted Y in place of Tb, and only the DFT relaxation tells the two apart. There Tb is trivalent, with its 4f electrons held in the core, so their levels are left out of the gap.", "check_against_measurements": "This method missed its check: for six elements, differences between mean shifts were 0.32 V off, where 0.25 was allowed and predicting no change gives 0.44. That supports a large change's direction, and not its size. The other quantities are unchecked. No measured shift was compared for Tb. Measured with Ti alone, in other stacks: about +0.25 V for 1 nm of its oxide (Maeng et al., Applied Physics Letters 96, 082905, 2010).", "limits": "There is no silicon channel, gate metal or fixed charge, and the layer was put at the interface by hand. The potentials have no explicit long-range electrostatics. PET-MAD's energies favour large dipoles more than r²SCAN's do, so it probably exaggerates differences between layers. The slab's free faces can set its gap. The melt's height is fixed by an assumed volume for each oxide, which the added thickness mostly repeats.", "note": "This is one small glass. Its step scatters from glass to glass by 0.6 to 1.2 V, depending on the layer, so only the mean of many is a prediction. A state's shares are as our DFT code divides it among the atoms, and another division would give other shares.", "caution": "Some of these results are doubtful; see the notes after them.", "zero_of_the_shifts": "The blank only adds HfO₂ to HfO₂, which should shift nothing, yet its vacuum step lies 0.26 ± 0.05 V from that of the stack with no layer, for an unknown cause. So the zero of these shifts is unsure by about that much, and those from the blank were mostly more negative than the measured ones. This layer's mean shift is negative from the blank and positive from the stack with no layer, so the calculation doesn't show which way it moves a threshold.", "threshold_shift_of_all_cells_V": {"mean": -0.127, "standard_error": 0.06, "cells": 128, "mean_from_the_stack_with_no_layer": 0.138}, "r2SCAN": {"vacuum_step_hafnia_less_silica_eV": -1.0, "slab_gap_eV": 3.009, "highest_filled_state_shares": {"O": 0.93, "Si": 0.0, "Hf": 0.06, "Ti": 0.01, "Tb": 0.0}, "lowest_empty_state_shares": {"O": 0.19, "Si": 0.0, "Hf": 0.02, "Ti": 0.78, "Tb": 0.0}, "threshold_shift_V": -0.494, "largest_force_left_eV_per_angstrom": 0.11, "dopants": {"Tb": {"effective_coordination_number": 4.77, "oxygen_bond_angstrom": 2.267, "share_of_its_oxygens_on_Si": 0.1, "share_of_its_oxygens_on_Hf": 0.7}, "Ti": {"effective_coordination_number": 4.04, "oxygen_bond_angstrom": 1.856, "share_of_its_oxygens_on_Si": 0.2, "share_of_its_oxygens_on_Hf": 0.55}}, "Si_O_Si_bridges": 44, "oxygens_on_one_Si": 7, "O_O_bonds": 0}, "HSE06_on_that_structure": {"vacuum_step_hafnia_less_silica_eV": -1.054, "slab_gap_eV": 4.236}, "structure_from_the_learned_potentials": {"cell_angstrom": [10.5, 10.5, 29.0], "elements": "O Si Si O O Si Si O O Si O O Si O O O O O Si O O O O O O O O O Si O O Si O O O Si Si O O O Si O O O Si O O Si O O Si Si Si O Si O O O O Si O O Si Si Si O Si Si O O O O Hf Hf O Hf Hf O O O Hf Hf O O O O O O O O O O Hf O O O Hf Hf Hf O O O O O O Hf O Hf O O O O O O O O O Hf Hf Hf O O O Hf O O O Hf O O Hf Hf Hf O O Hf O O Hf O O Hf O Hf O O Ti O O O Ti Tb O Tb O Ti Ti Ti O O O Ti O O O O O", "tags": "10001011111010010011000010101010111011110000100001011100011010100010011012111211221212221212222112122111222112121122222121111112121121222211112211111111111111111111111", "positions_angstrom": [[10.295, 10.471, 10.095], [2.773, 7.508, 6.132], [5.548, 6.995, 6.936], [3.584, 1.217, 7.877], [2.645, 1.673, 10.39], [3.217, 6.475, 8.642], [9.945, 6.612, 10.04], [2.162, 0.686, 12.823], [4.397, 10.315, 10.092], [4.728, 9.579, 11.488], [7.662, 2.616, 9.246], [2.497, 7.604, 7.731], [2.083, 2.071, 11.87], [8.548, 8.969, 5.974], [0.393, 4.509, 6.71], [9.815, 3.232, 13.682], [6.854, 7.806, 7.448], [10.115, 5.268, 9.073], [3.92, 1.278, 9.492], [3.058, 6.734, 10.239], [9.142, 8.653, 8.544], [6.147, 5.694, 6.174], [2.276, 0.732, 5.744], [8.913, 0.657, 7.511], [8.296, 6.411, 10.196], [10.33, 0.14, 5.366], [0.583, 2.54, 11.525], [8.212, 4.478, 7.418], [9.615, 2.788, 12.172], [4.796, 1.503, 5.594], [7.443, 5.877, 12.641], [2.027, 4.667, 6.664], [2.883, 3.252, 12.615], [8.816, 3.975, 11.385], [5.088, 2.311, 9.919], [0.05, 9.358, 8.964], [6.203, 3.363, 9.443], [5.179, 8.028, 11.214], [9.614, 7.545, 13.958], [0.686, 9.031, 12.382], [6.69, 4.342, 6.875], [7.545, 0.778, 5.25], [4.416, 7.71, 5.979], [2.776, 3.269, 6.254], [8.9, 0.004, 11.0], [5.593, 3.934, 8.017], [2.401, 5.958, 5.696], [9.656, 5.201, 7.526], [9.346, 6.672, 6.915], [8.767, 9.062, 11.784], [8.824, 0.057, 5.979], [1.97, 9.61, 13.112], [9.907, 8.062, 12.441], [4.382, 9.437, 15.178], [1.202, 10.078, 6.072], [2.55, 5.073, 8.152], [4.798, 6.534, 8.296], [0.484, 7.872, 9.63], [2.736, 0.741, 16.529], [6.364, 1.635, 6.007], [10.27, 6.669, 11.654], [6.475, 1.238, 7.59], [7.761, 5.207, 11.2], [3.366, 1.736, 6.361], [7.773, 1.135, 8.573], [0.888, 9.844, 7.662], [3.789, 7.238, 11.589], [8.456, 7.984, 7.24], [6.737, 3.186, 5.762], [1.832, 9.054, 14.64], [7.728, 0.134, 9.857], [1.851, 8.677, 5.478], [4.488, 8.218, 19.565], [4.486, 2.24, 23.324], [8.88, 1.306, 11.953], [7.934, 8.445, 19.568], [1.186, 3.548, 19.615], [2.735, 1.092, 23.748], [1.448, 5.983, 14.475], [9.704, 9.147, 16.325], [2.733, 10.158, 22.22], [6.238, 10.156, 22.219], [2.825, 2.239, 20.026], [4.485, 3.493, 21.742], [3.695, 6.22, 12.769], [6.238, 8.783, 23.689], [9.736, 8.782, 23.7], [7.996, 8.745, 21.737], [7.972, 4.772, 15.29], [2.733, 6.344, 23.749], [2.041, 7.454, 16.745], [4.486, 0.768, 21.933], [9.733, 4.902, 22.225], [7.985, 6.021, 21.929], [6.236, 1.091, 23.747], [6.193, 4.659, 20.1], [7.824, 3.52, 19.648], [4.485, 7.491, 23.321], [4.535, 3.39, 19.525], [0.977, 8.745, 21.737], [7.988, 3.495, 21.74], [9.734, 4.318, 20.099], [1.091, 9.831, 18.063], [3.055, 3.854, 17.943], [0.984, 0.772, 21.932], [2.732, 4.904, 22.227], [4.484, 6.018, 21.934], [0.9, 8.654, 19.678], [8.253, 1.78, 18.603], [6.237, 3.533, 23.695], [2.682, 9.876, 20.147], [7.988, 0.772, 21.928], [7.947, 7.294, 17.77], [4.576, 6.573, 18.055], [0.984, 3.494, 21.745], [2.731, 8.784, 23.689], [6.235, 6.343, 23.747], [7.988, 2.238, 23.322], [6.235, 4.905, 22.224], [6.394, 0.853, 18.615], [4.486, 8.743, 21.737], [7.099, 7.28, 15.321], [4.494, 1.534, 18.19], [9.798, 0.515, 17.739], [9.694, 9.845, 20.027], [0.722, 1.821, 18.664], [6.279, 7.458, 19.882], [7.987, 7.491, 23.32], [2.807, 4.835, 20.098], [9.731, 3.531, 23.698], [2.995, 4.702, 13.992], [2.709, 5.937, 18.138], [0.982, 7.492, 23.321], [6.176, 9.939, 19.986], [9.732, 6.339, 23.749], [9.736, 10.153, 22.222], [9.735, 1.088, 23.75], [0.983, 6.019, 21.933], [4.004, 2.885, 16.354], [5.604, 3.641, 17.635], [2.53, 7.367, 19.555], [2.593, 0.757, 18.667], [2.735, 3.533, 23.7], [0.984, 2.238, 23.327], [7.81, 9.839, 17.97], [5.15, 1.663, 15.177], [3.006, 9.466, 16.323], [6.2, 2.171, 20.036], [2.172, 3.421, 15.381], [9.845, 7.282, 19.446], [9.536, 5.965, 18.105], [10.382, 3.609, 15.621], [9.993, 6.262, 16.294], [6.365, 5.541, 16.899], [3.225, 8.883, 12.163], [0.752, 7.321, 15.397], [8.13, 6.192, 14.315], [5.627, 0.09, 14.53], [4.492, 4.616, 15.327], [3.992, 9.373, 17.951], [0.742, 5.043, 18.145], [8.011, 8.717, 16.346], [9.887, 1.676, 16.269], [6.426, 4.56, 10.503], [7.109, 10.061, 15.399], [8.235, 4.711, 18.008], [5.459, 10.4, 12.626]]}, "structure_after_r2SCAN": {"cell_angstrom": [10.5, 10.5, 29.0], "elements": "O Si Si O O Si Si O O Si O O Si O O O O O Si O O O O O O O O O Si O O Si O O O Si Si O O O Si O O O Si O O Si O O Si Si Si O Si O O O O Si O O Si Si Si O Si Si O O O O Hf Hf O Hf Hf O O O Hf Hf O O O O O O O O O O Hf O O O Hf Hf Hf O O O O O O Hf O Hf O O O O O O O O O Hf Hf Hf O O O Hf O O O Hf O O Hf Hf Hf O O Hf O O Hf O O Hf O Hf O O Ti O O O Ti Tb O Tb O Ti Ti Ti O O O Ti O O O O O", "tags": "10001011111010010011000010101010111011110000100001011100011010100010011012111211221212221212222112122111222112121122222121111112121121222211112211111111111111111111111", "positions_angstrom": [[10.29, 10.495, 10.065], [2.773, 7.508, 6.132], [5.548, 6.995, 6.936], [3.584, 1.217, 7.877], [2.676, 1.61, 10.347], [3.217, 6.475, 8.642], [9.937, 6.621, 10.013], [2.151, 0.716, 12.764], [4.443, 10.261, 9.961], [4.769, 9.565, 11.374], [7.673, 2.62, 9.229], [2.497, 7.604, 7.731], [2.09, 2.077, 11.785], [8.548, 8.969, 5.974], [0.393, 4.509, 6.71], [9.937, 3.319, 13.558], [6.854, 7.806, 7.448], [10.115, 5.268, 9.073], [3.961, 1.252, 9.463], [3.051, 6.738, 10.232], [9.142, 8.653, 8.544], [6.147, 5.694, 6.174], [2.276, 0.732, 5.744], [8.913, 0.657, 7.511], [8.287, 6.435, 10.138], [10.33, 0.14, 5.366], [0.602, 2.545, 11.386], [8.212, 4.478, 7.418], [9.663, 2.833, 12.078], [4.796, 1.503, 5.594], [7.483, 5.886, 12.585], [2.027, 4.667, 6.664], [2.897, 3.275, 12.488], [8.844, 4.005, 11.3], [5.115, 2.286, 9.918], [0.05, 9.358, 8.964], [6.21, 3.357, 9.438], [5.21, 8.006, 11.167], [9.644, 7.624, 13.896], [0.717, 9.041, 12.225], [6.69, 4.342, 6.875], [7.545, 0.778, 5.25], [4.416, 7.71, 5.979], [2.776, 3.269, 6.254], [8.908, 0.044, 10.982], [5.593, 3.934, 8.017], [2.401, 5.958, 5.696], [9.656, 5.201, 7.526], [9.346, 6.672, 6.915], [8.767, 9.108, 11.764], [8.824, 0.057, 5.979], [1.976, 9.632, 12.99], [9.92, 8.108, 12.374], [4.372, 9.449, 14.988], [1.202, 10.078, 6.072], [2.55, 5.073, 8.152], [4.798, 6.534, 8.296], [0.49, 7.869, 9.605], [2.69, 0.77, 16.316], [6.364, 1.635, 6.007], [10.246, 6.686, 11.624], [6.475, 1.238, 7.59], [7.772, 5.224, 11.146], [3.366, 1.736, 6.361], [7.773, 1.135, 8.573], [0.888, 9.844, 7.662], [3.802, 7.261, 11.561], [8.456, 7.984, 7.24], [6.737, 3.186, 5.762], [1.816, 9.042, 14.495], [7.718, 0.144, 9.856], [1.851, 8.677, 5.478], [4.396, 8.286, 19.39], [4.337, 2.334, 23.1], [8.901, 1.356, 11.918], [7.795, 8.518, 19.366], [1.039, 3.608, 19.412], [2.586, 1.185, 23.524], [1.416, 5.931, 14.431], [9.623, 9.209, 16.243], [2.584, 10.251, 21.997], [6.089, 10.249, 21.995], [2.657, 2.321, 19.813], [4.336, 3.586, 21.519], [3.682, 6.28, 12.764], [6.089, 8.877, 23.465], [9.587, 8.876, 23.477], [7.847, 8.838, 21.514], [8.021, 4.709, 15.162], [2.584, 6.438, 23.526], [1.972, 7.524, 16.618], [4.337, 0.862, 21.71], [9.584, 4.996, 22.001], [7.836, 6.114, 21.706], [6.087, 1.184, 23.524], [6.044, 4.728, 19.874], [7.654, 3.572, 19.418], [4.336, 7.584, 23.097], [4.416, 3.434, 19.347], [0.828, 8.838, 21.514], [7.839, 3.588, 21.517], [9.586, 4.464, 19.841], [0.986, 9.91, 17.865], [3.095, 3.965, 17.724], [0.835, 0.865, 21.708], [2.583, 4.997, 22.004], [4.335, 6.111, 21.711], [0.796, 8.719, 19.469], [8.121, 1.825, 18.415], [6.088, 3.626, 23.472], [2.541, 9.969, 19.931], [7.838, 0.865, 21.705], [7.846, 7.328, 17.633], [4.493, 6.595, 17.872], [0.835, 3.587, 21.521], [2.582, 8.877, 23.465], [6.086, 6.436, 23.524], [7.838, 2.332, 23.099], [6.086, 4.998, 22.001], [6.254, 0.931, 18.399], [4.337, 8.836, 21.514], [7.086, 7.214, 15.177], [4.337, 1.584, 18.032], [9.652, 0.535, 17.547], [9.56, 9.917, 19.781], [0.591, 1.92, 18.396], [6.166, 7.513, 19.725], [7.838, 7.584, 23.097], [2.634, 4.904, 19.879], [9.582, 3.624, 23.475], [2.986, 4.693, 13.893], [2.632, 5.997, 17.974], [0.833, 7.585, 23.098], [6.043, 10.002, 19.768], [9.583, 6.432, 23.526], [9.586, 10.246, 21.999], [9.586, 1.181, 23.526], [0.834, 6.113, 21.71], [3.996, 2.848, 16.201], [5.644, 3.554, 17.493], [2.432, 7.444, 19.371], [2.434, 0.834, 18.458], [2.586, 3.627, 23.476], [0.835, 2.331, 23.103], [7.626, 9.886, 17.728], [5.228, 1.631, 15.122], [2.984, 9.503, 16.138], [6.068, 2.206, 19.865], [2.186, 3.383, 15.24], [9.76, 7.335, 19.271], [9.444, 5.978, 17.994], [10.382, 3.611, 15.562], [9.883, 6.358, 16.16], [6.258, 5.542, 16.713], [3.252, 8.919, 12.064], [0.708, 7.317, 15.275], [8.205, 6.157, 14.252], [5.642, 0.087, 14.361], [4.52, 4.585, 15.174], [3.944, 9.419, 17.754], [0.662, 5.021, 17.871], [7.955, 8.705, 16.179], [9.725, 1.676, 16.067], [6.428, 4.561, 10.487], [7.147, 9.985, 15.09], [8.121, 4.761, 17.809], [5.484, 10.454, 12.463]]}, "notes_on_the_results": {"known_limit": "Where our DFT code holds a lanthanide's 4f shell in the core, it uses pslibrary's PAW files with an added f projector. That projector was set by agreement with VASP, so a repeat in VASP isn't wholly independent. "}, "run_times": ["melt and quench of 2 cells with the learned potential PET-MAD, 64 runs (167 atoms): 2,082 to 5,155 s each on 4 vCPUs (AMD EPYC, Intel Xeon).", "r²SCAN relaxation in our DFT code, 128 runs (167 atoms): 120 to 1,335 s each on 16 vCPUs (AMD EPYC, Intel Xeon).", "HSE06 single point in our DFT code, 4 runs (167 atoms): 457 to 1,070 s each on 16 vCPUs (AMD EPYC, Intel Xeon)."]}